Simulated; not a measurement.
{"what": "the O 1s XPS line at a defect", "defect": "interstitial H", "place": "4.9 Å into the amorphous Al₂O₃ from interface 2, bixbyite In₂O₃(001) over amorphous Al₂O₃", "stack": "amorphous Al₂O₃ on bixbyite In₂O₃(001)", "model": "The clean cell has 230 atoms and is 10.2 × 10.2 Å in the plane. It repeats 15 Å of bixbyite In₂O₃ and 12 Å of amorphous Al₂O₃, with no vacuum. The periodic stack has 15 Å of bixbyite In₂O₃(001), at its own lattice, and 12 Å of amorphous Al₂O₃, with two abrupt interfaces and no hydrogen. The glass was melted and quenched between the crystal's faces, with springs to keep the crystal whole, on the learned potential NEP89, and then annealed on the learned potential PET-MAD, while a restraint kept the layers from polarising along the normal. This one was chosen from 8 that r²SCAN relaxed, by their energies, gaps, built-in fields and odd coordinations. r²SCAN aged it by keeping whichever of 140 local disturbances lowered it, and relaxed its atoms and its period. It is one model of many possible local structures. The disorder of so small a cell leaves a built-in field of about 0.5 V/nm in the film, in HSE06, which shifts its levels with depth.", "method": "XPS binding energies by ΔSCF in VASP 6.6.1, with plane waves to 420 eV and PAW potentials, in the screened hybrid HSE06, the meta-GGA r²SCAN and the GGA PBEsol, each self-consistent. A binding energy is the total energy with one core electron taken from one atom, less the ground state's, with the atoms held. The valence electrons relax about the hole. The hole is spherical and has no spin, and the other core electrons are frozen, so there are no multiplets, spin–orbit splittings, satellites or widths. The structures were relaxed beforehand in our DFT code's HSE06. The runs have the one k-point (¼, ¼, ¼). The electron leaves the cell, and the hole's periodic images are removed by this study's own solution of Komsa and Pasquarello's model, with the layers' calculated optical permittivities. That leaves a lone hole at its nearest interface, with the thick layer on each side going on for ever, and with any layer of under 8.5 Å between them as it is. No layer has free carriers. The defect has the lowest form that a search found near its site, from starts that were built by rule or proposed by learned potentials. It's named as it was built, and its bonds show what it became. Only a few of the added and near atoms have a hole. Most near ones were picked for a bond to an added atom or for the largest change of their potential in our DFT code, so they aren't typical. Each charge has the spin that a search for lower electronic states found in our DFT code, and keeps it with the hole. Of the charges that stayed at the defect, those given are up to three that HSE06 has lowest as the Fermi level crosses the upper half of the gap of bixbyite In₂O₃, with the one at its top, and the neutral one of a bare O vacancy. None under −4 was tried, and those over +4 only for some impurities and added protons. The defect's own images are removed by that model too, with static permittivities, and its cell is lined up with the clean stack at the far atoms. The PAW files are Al_GW, H, In_d and O. VASP's warning from BRMIX comes once, as a charged cell's run starts from neutral atoms' densities, and is harmless there. Where mixing didn't settle, a run went on by direct minimisation, and any error from FEXCP is that first try's.", "known_errors": "Against measurements, this study's HSE06 values (r²SCAN's at metals) were off on average by 0.32 eV (28.4%) in 55 shifts of atoms at interfaces or defects (with the right sign in 50 of the 51 of 0.3 eV or more), 0.33 eV (12.1%) in 16 shifts between layers (with the right sign in 16 of the 16 of 0.3 eV or more) and 0.42 eV (42% of a typical shift of 1 eV) in 38 lines counted from another element's or from a metal's Fermi level. Our marks are 25% with nine right signs in ten for each of the first two groups, and 0.5 eV for the third. By those, the first misses. Without GeO₂'s values, whose miss led us to change Ge's PAW file, the first group was 0.29 eV (26.6%) off, and the first misses. 49 more measured values have no calculated one. A measured peak's assignment to a bonding is itself often inferred, and some were measured on another shell, as Ga's and Ge's 3d. Of the shifts in the first two groups, O's 12 were 0.50 eV (32.1%) off. As a test of the frozen core, HSE06's shifts between gas molecules were set against all-electron ΔSCF in PySCF: O 1s was, on average over 15 shifts, 0.02 eV (1%) off. In r²SCAN, a cell of twice the area moved six shifts in three clean stacks by up to 0.04 eV (4% of a shift of 1 eV), and a 4 × 4 mesh of k-points by up to 0.01. A shift between two layers includes this model's interface dipole. Its error can only be judged from the band offsets, which have the functional's own error too. Over this study's defects the size checks average 0.02, 0.03 and 0.07 eV at charges 0, ±1 and ±2 (about 9, 3 and 6% of the initial-state changes), though far-reaching forms have none. At ±3 and ±4, where few have one, the correction for the defect's images averages 0.4 eV (25%). No higher charge has one, so those are the least sure. ", "notes": ["With the defect in charge +1, 6 bonds beyond the defect's own atoms have formed or broken, so the changes include a rearrangement of the stack."], "conventions": "A shift is positive where the binding energy is higher, and counts from a layer's mean line in the clean stack: O 1s from that of the bixbyite In₂O₃. A mean line is that of the layer's regular inner atoms, with their mean initial state and the mean screening of up to three of them. A shift's initial-state part is that of the core's Kohn–Sham level in the ground state, and its final-state part is the rest, which comes from how the hole is screened. Each binding energy is calculated as a difference from the same line in a gas, and put on an absolute scale by the measured O 1s at 539.9 eV in H₂O (as given in Huang, J. Chem. Theory Comput., 20, 7990, 2024). A shift uses no measured value. The valence edge of bixbyite In₂O₃ is its bulk's, at the layer's middle in the clean stack, in each functional's own bands, and a crystal's includes spin–orbit coupling. Its distance from this cell's last filled level is our DFT code's, with r²SCAN's for PBEsol. A measurement from the Fermi level is higher by that level's height over the edge. An IAO charge is an atom's charge in our DFT code's intrinsic atomic orbitals, in HSE06, without the hole. Atoms keep their numbers in the clean stack. A depth counts from the plane that divides two layers, which an interface's own atoms can lie on either side of. Interface 1 is bixbyite In₂O₃(001) under amorphous Al₂O₃. Interface 2 is bixbyite In₂O₃(001) over amorphous Al₂O₃. Added atoms follow the last. A change is an atom's binding energy with the defect, less its own in the clean stack. Places in Å count from the defect's centre, with z across the layers. A size check is what a cell of twice the area, relaxed again, would add to a line's initial-state part, going by the potential at that atom in our DFT code's HSE06. The values don't include it.", "mean_lines_of_the_clean_stack": [{"line": "O 1s", "layer": "bixbyite In₂O₃", "inner_atoms": 36, "of_which_a_hole_counts_in_the_mean": 3, "shift_eV": "the zero", "O 1s binding energy from the valence edge of bixbyite In₂O₃, eV": {"HSE06": 527.18, "r²SCAN": 527.84, "PBEsol": 528.2}, "standard_deviation_of_their_initial_state_shifts_in_PBEsol_eV": 0.05, "slope_of_the_layer's_initial_state_shifts_along_z_in_PBEsol_eV_per_nm": -0.09, "part of the line that is screening by the other layers, in the continuum model, eV": 0.02}, {"line": "O 1s", "layer": "amorphous Al₂O₃", "inner_atoms": 31, "of_which_a_hole_counts_in_the_mean": 3, "shift_eV": {"HSE06": 1.03, "r²SCAN": 1.11, "PBEsol": 1.05}, "O 1s binding energy from the valence edge of bixbyite In₂O₃, eV": {"HSE06": 528.22, "r²SCAN": 528.95, "PBEsol": 529.25}, "standard_deviation_of_their_initial_state_shifts_in_PBEsol_eV": 0.43, "slope_of_the_layer's_initial_state_shifts_along_z_in_PBEsol_eV_per_nm": -0.27, "part of the line that is screening by the other layers, in the continuum model, eV": -0.06}], "the_same_atoms_in_the_clean_stack": [{"atom": "O228", "place": "3.7 Å into the amorphous Al₂O₃ from interface 2", "bonds_angstrom": {"Al155": 1.76, "Al123": 1.831, "Al128": 1.862}, "bond_angles_degrees": [104, 126, 129], "iao_charge": -0.9, "O 1s shift, eV": {"HSE06": 0.62, "r²SCAN": 0.7, "PBEsol": 0.66}, "parts_of_PBEsol's_shift_eV": {"initial_state": -0.76, "final_state": 1.42}}, {"atom": "O221", "place": "5.3 Å into the amorphous Al₂O₃ from interface 1", "bonds_angstrom": {"Al129": 1.752, "Al128": 1.822, "Al133": 1.895}, "bond_angles_degrees": [91, 98, 166], "iao_charge": -0.91, "O 1s shift, eV": {"HSE06": 0.66, "r²SCAN": 0.74, "PBEsol": 0.7}, "parts_of_PBEsol's_shift_eV": {"initial_state": -0.73, "final_state": 1.43}}], "with_the_defect": [{"charge": "+1", "net_spin_moment_mu_B": 0, "Fermi levels at which our DFT code's HSE06 has it lowest of the charges that stayed at the defect, in eV over the valence edge of bixbyite In₂O₃ where that layer comes nearest, in a gap of 2.6 eV": [0.0, 2.6], "place": "4.2 Å into the amorphous Al₂O₃ from interface 2", "new_bonds_angstrom": {"Al127–O194": 2.11, "Al133–O230": 1.98, "O228–H231": 0.96}, "broken_bonds_angstrom": {"Al128–O228": 2.89, "Al133–O196": 3.19, "Al148–O210": 2.36, "Al150–O196": 3.24}, "atoms_with_a_hole": [{"atom": "O228", "which": "bonded to the added H", "place": "3.6 Å into the amorphous Al₂O₃ from interface 2", "bonds_angstrom": {"H231": 0.961, "Al155": 1.808, "Al123": 1.871}, "bond_angles_degrees": [106, 113, 138], "iao_charge": -0.76, "O 1s shift, eV": {"HSE06": 3.09, "r²SCAN": 3.14, "PBEsol": 2.92}, "parts_of_PBEsol's_shift_eV": {"initial_state": 1.05, "final_state": 1.87}, "change_eV": {"HSE06": 2.46, "r²SCAN": 2.44, "PBEsol": 2.25}, "parts_of_PBEsol's_change_eV": {"initial_state": 1.82, "final_state": 0.43}, "size_check_eV": 0.08}, {"atom": "O221", "which": "2.2 Å from the defect's centre", "place": "5.4 Å into the amorphous Al₂O₃ from interface 1", "bonds_angstrom": {"Al129": 1.777, "Al128": 1.783, "Al133": 2.063}, "bond_angles_degrees": [86, 106, 156], "iao_charge": -0.9, "O 1s shift, eV": {"HSE06": 1.44, "r²SCAN": 1.52, "PBEsol": 1.43}, "parts_of_PBEsol's_shift_eV": {"initial_state": 0.12, "final_state": 1.31}, "change_eV": {"HSE06": 0.78, "r²SCAN": 0.78, "PBEsol": 0.73}, "parts_of_PBEsol's_change_eV": {"initial_state": 0.85, "final_state": -0.12}, "size_check_eV": 0.03}], "near_atoms_angstrom": {"H231": [0.0, 0.0, 0.0], "O228": [0.74, -0.08, 0.6], "O221": [0.57, -0.54, -2.01], "Al123": [0.05, 0.13, 2.33], "Al155": [2.35, 0.07, -0.22], "Al128": [-0.33, -1.93, -1.34], "O213": [-1.82, -1.48, -0.46], "O189": [-1.58, 0.95, 1.59], "O166": [2.03, 1.84, -0.57], "O179": [-0.78, -1.73, 2.12], "Al124": [1.22, 2.49, 0.87], "O204": [0.6, -2.95, -0.13], "O111": [0.75, 1.79, 2.37], "Al129": [0.78, 0.93, -2.99], "Al145": [-1.75, 2.6, 1.01], "O165": [2.81, -1.33, -1.15], "Al132": [-1.84, -2.67, 0.96]}, "PBEsol's initial-state changes of the near atoms' lines, with no hole, eV": {"O228 1s": 1.82, "O221 1s": 0.85, "Al123 2p": 0.35, "Al155 2p": 0.51, "Al128 2p": -0.4, "O213 1s": 0.53, "O189 1s": 0.35, "O166 1s": 0.25, "O179 1s": 0.28, "Al124 2p": 0.36, "O204 1s": 0.58, "O111 1s": 0.11, "Al129 2p": 0.41, "Al145 2p": 0.19, "O165 1s": -0.11, "Al132 2p": 0.55}}], "agreement_of_the_functionals_on_the_changes": {"margin": 0.1, "all methods": {"on_each_atom's_sign": {"agree": 2, "disagree": 0}, "on_each_pair's_order": {"agree": 1, "disagree": 0}}, "r²SCAN against HSE06": {"on_each_atom's_sign": {"agree": 2, "disagree": 0}, "on_each_pair's_order": {"agree": 1, "disagree": 0}, "mean_difference": -0.01, "mean_absolute_difference_as_percent_of_the_mean_size": 0.6, "mean_absolute_difference_in_changes_between_atoms_as_percent_of_their_mean_size": 1.2}, "PBEsol against HSE06": {"on_each_atom's_sign": {"agree": 2, "disagree": 0}, "on_each_pair's_order": {"agree": 1, "disagree": 0}, "mean_difference": -0.13, "mean_absolute_difference_as_percent_of_the_mean_size": 8.0, "mean_absolute_difference_in_changes_between_atoms_as_percent_of_their_mean_size": 9.5}}, "median minutes for one hole on 32 CPUs, with each functional starting from the last one's orbitals": {"PBEsol": 3.6, "r²SCAN": 4.9, "HSE06": 23.8}, "run_times": ["single points of the ground state in VASP, in PBEsol, then r²SCAN, then HSE06, 2 runs (230 to 231 atoms): 2,722 to 2,770 s each on 32 vCPUs (AMD EPYC, Intel Xeon).", "single points with a core hole in VASP, in PBEsol, then r²SCAN, then HSE06, 10 runs (230 to 231 atoms): 1,158 to 2,596 s each on 32 vCPUs (AMD EPYC, Intel Xeon)."]}